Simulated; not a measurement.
{"formula": "CuSn2SeS3", "space_group": "R-3m", "property": "orbital make-up of the electronic states", "method": {"name": "r²SCAN, with Löwdin's projections of the states", "program": "our DFT code", "known_error": "In our tests on 61 crystals, our DFT code and VASP agreed within 0.05 eV on a centre and 1 point on a share nine times in ten, but another choice of orbitals often changes a share by 10 to 60% of itself, and typically moves a centre by 0.1 eV, or by 0.3 for an early metal's d and 0.7 for a metal's p."}, "notes": ["Our DFT code projects the states on free atoms' orbitals, made orthogonal by Löwdin's method, and our own script averages over energy, so counts and shares are approximate.", "A shell's centre is the mean energy of the middle 80% of its filled states, over all its element's atoms, and its marks are the means around their 10% and 90% points. Its count includes its share of the bonds, so a formally empty shell has one too.", "Energies are from the Fermi level, and states are counted down to −12 eV, or −17 for Sn 5s, Sn 5p, Se 4p and S 3p. A shell may have gaps between its marks, so its centre is a mean and needn't be a level. Weight in a distant band can pull a mark far out, and the centre too.", "Densities of states are of both spins, and are converged to about 5%, except beside narrow peaks and in dips. Those at the Fermi level are averaged over about 0.1 eV, so beside a steep edge they take in its tail.", "The rest of the states lies in shells that aren't named, such as most elements' outer s, or in no orbital, as between the atoms. Most metals' empty p shells aren't projected on, so their neighbours' counts and shares take in part of that weight.", "These states are calculated without spin–orbit coupling, which would split Se 4p and Sn 5p."], "caution": "The crystal's structure or ground state is in some doubt; see the notes after the results.", "structure": {"cell": {"a": 7.579, "c": 18.628}, "sites": [["Cu", "6c", 0, 0, 0.3924], ["Sn", "3a", 0, 0, 0], ["Sn", "9d", 0.5, 0, 0.5], ["Se", "6c", 0, 0, 0.2554], ["S", "18h", 0.1649, 0.8351, 0.0863]], "relaxed_in": "r²SCAN", "starting_structure": "a calculated one from the Alexandria database"}, "values": {"filled_shells": {"Cu 3d": {"electrons_per_atom": 9.7, "centre_eV": -2.65, "lower_mark_eV": -4.3, "upper_mark_eV": -1.6}, "Sn 5s": {"electrons_per_atom": 1.4, "centre_eV": -7.8, "lower_mark_eV": -13.2, "upper_mark_eV": -1.4}, "Sn 5p": {"electrons_per_atom": 1.9, "centre_eV": null, "lower_mark_eV": null, "upper_mark_eV": -2.8}, "Se 4p": {"electrons_per_atom": 4.5, "centre_eV": -3.71, "lower_mark_eV": -6.8, "upper_mark_eV": -1.6}, "S 3p": {"electrons_per_atom": 4.6, "centre_eV": -4.13, "lower_mark_eV": -7.1, "upper_mark_eV": -1.7}}, "states_at_the_fermi_level_per_eV_per_atom": 0.39, "mean_states_per_eV_per_atom_in_ranges_from_the_fermi_level": {"−1.5 to 0 eV": 0.24, "−0.3 to 0 eV": 0.29, "0 to 0.3 eV": 0.5, "0 to 1.5 eV": 0.29}, "shares_at_the_fermi_level_percent": {"S 3p": 41, "Sn 5s": 32, "Se 4p": 12, "Cu 3d": 6, "Sn 5p": 2, "the rest": 7}, "states_at_the_fermi_level_per_eV_per_atom_of_its_element": {"Cu 3d": 0.15, "Sn 5s": 0.44, "Sn 5p": 0.026, "Se 4p": 0.32, "S 3p": 0.37}}, "ground_state": {"method": "r²SCAN", "program": "our DFT code", "energy_above_hull_meV_per_atom": 50, "magnetic_order": "none"}, "notes_on_the_results": {"notes": ["Part of Sn 5p lies far down, among the s bands, which pull its lower mark down to −14.4 eV, and can pull its centre too, which comes out at −6.72 eV, so neither is given as a value.", "Within 1.5 eV of the Fermi level the density of states, per eV and atom and averaged over about 0.1 eV, is highest (0.93) at the lower end of that range. Unaveraged, it is under 0.002, as in a gap or a very light band, from about +1.12 to +1.37 eV.", "The remaining notes are on the crystal's structure and ground state.", "Started from a learned potential's guess instead, DFT relaxes the crystal into another form, with space group R-3m and 24.22 Å³ per atom, which is 25 meV per atom lower, and which the energy above the hull doesn't count."]}, "run_times": {"this_property": ["Our DFT code, r²SCAN single point with density of states (14 atoms, 6×6×6 k-mesh, 11×11×11 k-mesh for the density of states): 26 s on 16 vCPUs (AMD EPYC)."]}}